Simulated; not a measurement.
{"formula": "Na4ZnCr3O8", "space_group": "R-3m", "property": "magnetic ground state among collinear orders", "method": {"name": "r²SCAN+U (U = 1 eV on Cr)", "program": "dft", "known_error": "On oxides and halides with a U in our tests, it told rightly whether a magnet has a net moment or is an antiferromagnet in 158 of 184, missed measured ordered moments by 0.3 μB on average, and gave an order to 10 of 11 that really have none. Its competing phases and elements may have used any of our builds. Put on one zero, their energies agreed within 0.13 meV per atom in nine of ten, but about one magnetic run in fifty ended in another state."}, "notes": ["The moments are spins alone, and a site's is that within a sphere whose radius is about 0.4 of its atom's shortest bond.", "A label such as O2 counts that element's sites, in the structure's order.", "The polarisation is averaged over about 0.1 eV."], "caution": "Some of these results are doubtful; see the notes after them.", "structure": {"cell": {"a": 5.99, "c": 15.813}, "sites": [["Na", "3a", 0, 0, 0], ["Na", "9e", 0.5, 0, 0], ["Zn", "3b", 0, 0, 0.5], ["Cr", "9d", 0.5, 0, 0.5], ["O", "6c", 0, 0, 0.2334], ["O", "18h", 0.1584, 0.8416, 0.1007]], "relaxed_in": "r²SCAN+U (U = 1 eV on Cr)", "starting_structure": "a calculated one from the Alexandria database"}, "values": {"magnetic_order": "ferromagnetic", "kind_of_order_is_decided_in_this_method": true, "net_moment_μB_per_formula_unit": 8.0, "magnetisation_T": 0.57, "site_moments_μB": {"Cr": 2.3, "O2": -0.05}, "spin_polarisation_at_fermi_level_percent": 100, "whole_band_gap_of_the_insulating_spin_eV": 3.82, "list_of_orders": [{"order": "parallel spins", "energy_meV_per_magnetic_atom": 0}, {"order": "spins opposed in none of the Cr–Cr pairs at 2.99 Å and all at 5.55 Å", "energy_meV_per_magnetic_atom": 5.6}, {"order": "spins opposed in 1/3 of the Cr–Cr pairs at 2.99 Å and 1/3 at 5.55 Å", "energy_meV_per_magnetic_atom": 23}, {"order": "spins opposed in 1/3 of the Cr–Cr pairs at 2.99 Å and 1/6 at 5.55 Å", "energy_meV_per_magnetic_atom": 24}]}, "ground_state": {"method": "r²SCAN+U", "program": "dft", "energy_above_hull_meV_per_atom": 37}, "notes_on_the_results": {"notes": ["By their coarse meshes of k-points, the list's energies can be several meV off.", "The crystal's relaxation began in space group C2/m with 16 atoms in the primitive cell, and ended within 0.03 Å of the higher symmetry of space group R-3m.", "This is the lowest state found from nine collinear starts. The list's distances and energies, per Cr, are from rougher runs with fewer k-points, on the structure relaxed from parallel spins. With the two compared states relaxed and with the full k-points, the best other state lies 5.4 meV per Cr higher. The list leaves out further states, from +24 up.", "The electrons with a U may settle in several states, and this is the lowest that a search found in this cell.", "The ground state's Fermi level lies about 0.2 eV below a gap of about 2.6 eV, with 1 hole between them for every 16 atoms. It is a half-metal, with its gap in the minority spin.", "The crystal comes out as a metal with its U, which suits insulators: a U favours moments, and an order of charges or orbitals that would open a gap can be missed."]}}